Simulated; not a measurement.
{"formula": "La5O2NS4", "space_group": "C2/m", "property": "point defect", "of": {"defect": "C on O's site", "site": ["O", "4i", 0.4966, 0, 0.0857]}, "method": {"name": "r²SCAN supercell at one k-point, searched from several starting structures in PBEsol, relaxed in VASP, given its energies by single points in our DFT code, corrected for its size, and set against HSE06's band edges", "program": "VASP 6.6.1 for the supercells' structures, with our DFT code for their energies, our DFT code for the band edges and the permittivity, and pydefect 0.10.1 for the correction", "known_error": "Twenty-four acceptors' levels were 0.26 eV from measured ones on average, and mostly too deep; formation energies were 0.5 eV off for Schottky and Frenkel pairs, nearly all in halides, and a like calculation of neutral oxygen vacancies was 0.8 eV off. All those tests but the oxygen vacancies' had VASP's energies for the supercells, and not our DFT code's. The cells weren't relaxed again in our DFT code, which would usually change the energies only slightly."}, "notes": ["N₂ and O₂ are taken as no richer than at 1000 K and 1 bar, and all else is at 0 K.", "Only the nearest neighbours are listed, so longer bonds may be left out.", "The remaining notes are on the crystal's structure and ground state.", "The gap in r²SCAN is typically 20 to 30% too narrow, by our tests."], "caution": "Some of these results are doubtful; see the notes after them.", "structure": {"cell": {"a": 15.784, "b": 4.097, "c": 16.79, "beta": 101.04}, "sites": [["La", "4i", 0.0165, 0, 0.1673], ["La", "4i", 0.0778, 0, 0.5933], ["La", "4i", 0.2667, 0, 0.2064], ["La", "4i", 0.3592, 0, 0.5859], ["La", "4i", 0.3756, 0, 0.9755], ["O", "4i", 0.1379, 0, 0.0964], ["O", "4i", 0.4966, 0, 0.0857], ["N", "4i", 0.0728, 0, 0.4504], ["S", "4i", 0.1785, 0, 0.9005], ["S", "4i", 0.2869, 0, 0.4058], ["S", "4i", 0.3424, 0, 0.7567], ["S", "4i", 0.453, 0, 0.2836]], "relaxed_in": "r²SCAN", "starting_structure": "a calculated one from the Materials Project"}, "values": {"host_band_gap_eV": 2.27, "stable_charges": [3, 2, 0, -1, -2], "further_charges_may_be_stable": true, "transition_levels": [{"charges": "+3/+2", "above_valence_band_eV": 0.48, "below_conduction_band_eV": 1.79}, {"charges": "+2/0", "above_valence_band_eV": 1.04, "below_conduction_band_eV": 1.23}, {"charges": "0/-1", "above_valence_band_eV": null, "below_conduction_band_eV": null}, {"charges": "-1/-2", "above_valence_band_eV": 1.57, "below_conduction_band_eV": 0.71}], "formation_energy_with_fermi_level_at_valence_band_top_eV": {"+3": 0.78, "+2": null, "+1": 2.35, "0": 3.34, "-1": 4.41, "-2": 5.98}, "formation_energy_with_fermi_level_in_mid_gap_eV": 3.28, "growth_for_these_energies": {"favours_the_defect": "most", "chemical_potentials_from_elements_at_0_K_eV": {"C": 0.0, "O": -5.37}, "in_equilibrium_with": ["elemental C", "solid La₂O₂S from the Materials Project", "solid LaS from the Materials Project", "solid La₄N₂S₃ from the Materials Project"]}, "unpaired_electrons": {"+3": 1, "+2": null, "0": 0, "-1": 1, "-2": 0}}, "ground_state": {"method": "r²SCAN", "program": "our DFT code", "energy_above_hull_meV_per_atom": 3, "magnetic_order": "none"}, "notes_on_the_results": {"notes": ["Charges from +4 to −2 were calculated, in a supercell of 72 atoms whose images lie 10.0 Å apart. There, at one mean-value k-point, away from Γ, VASP relaxed 23 defect structures with PBEsol, and then, with r²SCAN, the best at each charge that the defect held. A relaxation stops, often at its first step in the second functional, once it is predicted to gain under 4 meV more in the first or 8 meV in the second, and that gain is counted. One that runs out of steps may have up to 50 meV left. The size correction (after Kumagai and Oba) uses a static permittivity of 19 to 21 by axis. Of two sites it is on the one that is lowest at a charge of −2, by 0.13 eV in PBEsol. Its other charges were started only there, and on another site its levels may differ.", "Aligned by the mean electrostatic potential, HSE06's valence-band top lies 0.40 eV below r²SCAN's, and its conduction-band bottom 0.16 eV above r²SCAN's, whose gap is 1.71 eV with the supercell's settings. Unless it is said below, a deep level stays put while those edges move, so its depth changes by that edge's shift.", "The formation energies and levels are from single points in our DFT code with r²SCAN, at the same k-point, on the structures that VASP relaxed: the perfect cell's and the defect's at charges of +4, +3, +2, +1, 0, −1 and −2, and also as the trapped hole distorts it. The elements' energies are our DFT code's too, as the chemical potentials are. The structures, the spins, the orbitals that decide which states count and the relaxation that follows a capture are VASP's. So are r²SCAN's own gap and band edges above.", "The level (+2/0) takes more than one electron at once, but there the charge +1 lies 0.05 eV higher, so near that a negative U isn't shown.", "At a charge of −2, it has 4 La at 2.37 to 2.41 Å and 1 O at 3.05 Å, where O had 4 La at 2.39 to 2.45 Å and 1 O at 2.90 Å. At a charge of −1, with one unpaired electron and 62% of the atoms' spin on one C, it has 4 La at 2.40 to 2.50 Å and 1 O at 3.01 Å, where O had 4 La at 2.39 to 2.45 Å and 1 O at 2.90 Å. At a charge of 0, it has 1 S at 1.82 Å and 3 La at 2.52 Å, where O had 4 La at 2.39 to 2.45 Å and 1 O at 2.90 Å, and lies 0.6 Å off the site, and one S atom has moved 0.9 Å towards the defect's site. At a charge of +2, it has 2 S at 1.85 Å and 2 La at 2.46 Å, where O had 4 La at 2.39 to 2.45 Å and 1 O at 2.90 Å, and lies 1.6 Å off the site. At a charge of +3, with one unpaired electron and 52% of the atoms' spin on one C, it has 2 S at 1.79 Å and 2 La at 2.53 Å, where O had 4 La at 2.39 to 2.45 Å and 1 O at 2.90 Å, and lies 1.9 Å off the site.", "These energies put the crystal 3 meV per atom above its competing phases of other formulas, which is within the functional's error, so it is taken as level with them, which narrows the chemical potentials' range or fixes them.", "Much of the conduction-band bottom lies on La, whose 4f levels r²SCAN misplaces, so the defect's levels are less sure than usual.", "With two or more holes, this defect may have a lower structure than the search found, since the atoms around it can then bond or move in more ways than were tried. So the values that this is likeliest to change aren't given, and the others are for the structures that were found."]}, "run_times": {"this_property": ["Our DFT code, r²SCAN single point, 10 runs: from 19 s (24 atoms, 24 k-points) to 4.9 min (72 atoms, 1 k-point, spin-polarised, charged cell) on 4 vCPUs (Intel Xeon), summing to 25 min.", "Our DFT code, HSE06 single point with band energies (24 atoms, 24 k-points, bands at 3 k-points): 4.4 min on 32 vCPUs (Intel Xeon).", "Our DFT code, r²SCAN single point with band energies (24 atoms, 40 k-points, bands at 4 k-points): 13 s on 16 vCPUs (Intel Xeon).", "Our DFT code, r²SCAN single point with band energies (24 atoms, 40 k-points, bands at 13 k-points): 2.0 min on 4 vCPUs (Intel Xeon).", "Our DFT code, r²SCAN DFPT Γ-point phonons, permittivity and Born charges with their ground state (24 atoms, 40 k-points, 160-point k-mesh for the field's response in a reduced basis): 66 min on 16 vCPUs (AMD EPYC).", "pydefect, finite-size charge corrections, 34 runs: 1 to 10 s each on 4 vCPUs (AMD EPYC), summing to 80 s.", "Its runs, timed or not, include those on the perfect crystal, and any on an element, but not those behind its hull of competing phases."]}}